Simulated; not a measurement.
{"formula": "BaSrCa2Ni", "space_group": "P4/mmm", "property": "magnetic ground state among collinear orders", "method": {"name": "r²SCAN", "program": "dft", "known_error": "On metals of V to Ni other than oxides and halides in our tests, it told rightly whether a magnet has a net moment or is an antiferromagnet in 82 of 96, made strong magnets' net moments 14% too large on average, and gave moments to 13 of 22 that have no magnetic order. Its competing phases and elements may have used any of our builds. Put on one zero, their energies agreed within 0.13 meV per atom in nine of ten, but about one magnetic run in fifty ended in another state."}, "notes": ["The moments are spins alone, and a site's is that within a sphere whose radius is about 0.4 of its atom's shortest bond.", "Moments that are too large can reverse the polarisation's sign, as they do in iron.", "In our tests r²SCAN made most magnetic metals' net moments too large, a few by over half. A weak moment can be several times too large, and even a large one may not be real."], "caution": "Some of these results are doubtful; see the notes after them.", "values": {"magnetic_order": "ferromagnetic", "kind_of_order_is_decided_in_this_method": true, "net_moment_μB_per_formula_unit": 0.51, "magnetisation_T": 0.03, "site_moments_μB": {"Ba": 0.16, "Ni": 0.36}, "spin_polarisation_at_fermi_level_percent": -42, "list_of_orders": [{"order": "parallel spins", "energy_meV_per_magnetic_atom": 0}, {"order": "spins opposed in 1/4 of the Ni–Ni pairs at 5.79 Å (0.2 μB on Ni)", "energy_meV_per_magnetic_atom": 47}, {"order": "no moments", "energy_meV_per_magnetic_atom": 71}]}, "structure": {"cell": {"a": 5.789, "c": 5.949}, "sites": [["Ba", "1a", 0, 0, 0], ["Sr", "1c", 0.5, 0.5, 0], ["Ca", "2e", 0, 0.5, 0.5], ["Ni", "1d", 0.5, 0.5, 0.5]], "relaxed_in": "r²SCAN", "starting_structure": "a calculated one from the Alexandria database"}, "ground_state": {"method": "r²SCAN", "program": "dft", "energy_above_hull_meV_per_atom": 78}, "notes_on_the_results": {"notes": ["By their coarse meshes of k-points, the list's energies can be several meV off.", "The polarisation is averaged over about 0.1 eV, and is negative since it favours the minority spin.", "This is the lowest state found from eight collinear starts. The list's distances and energies, per Ni, are from rougher runs with fewer k-points, on the structure relaxed from parallel spins. With the two compared states relaxed and with the full k-points, the best other state, which has no moments, lies 58 meV per Ni higher. An order that turns over less often, as with two layers up and two down, or unevenly, as with one spin in four, lies closer to parallel spins, at +47 meV per Ni in the rougher runs, but isn't counted as the best other state."]}}